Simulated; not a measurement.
{"formula": "CrFe2Ni5", "space_group": "I4/mmm", "property": "relaxed structure and formation energy", "method": {"name": "r²SCAN", "program": "dft", "known_error": "On magnetic metals in our tests, it missed measured formation enthalpies by 0.08 eV per atom and volumes by 2% on average. Its competing phases and elements may have used any of our builds. Put on one zero, their energies agreed within 0.13 meV per atom in nine of ten, but about one magnetic run in fifty ended in another state."}, "notes": ["A learned potential took the relaxation's first steps, and DFT finished it. No distortion of lower symmetry was looked for, except any that an order of spins or orbitals brings, so the crystal may be unstable against one.", "The hull is built from a list of measured and predicted phases of these elements, in the same method. Most of those were relaxed by a learned potential and then loosely by DFT, which in a few left the potential's cell as it was.", "In our tests the cohesive energies of 22 transition metals missed by 0.4 eV per atom on average, and a compound carries its elements' errors in proportion.", "The states at the Fermi level are averaged over about 0.1 eV.", "A label such as Ni1 counts that element's sites, in the structure's order.", "The formation energy is relative to antiferromagnetic bcc Cr, ferromagnetic bcc Fe and ferromagnetic fcc Ni.", "Our list of phases has no other structure of this formula, so none was compared.", "r²SCAN puts the magnetic metals Cr, Fe and Co too low in energy beside many of their compounds, so one that has been made can seem unstable, most of all where that element is among its competing phases. In our tests, the formation energies of CoSb, Co₂P, Zr₂Co, HfCo₂, FeGe, FeSi and Cr₃Si lay about 0.1 to 0.2 eV per atom above measured ones, but those of Pt's alloys with Cr or Fe (CrPt₃, FePt, FePt₃ and Fe₃Pt) lay about as far below.", "r²SCAN can give a metal moments that are too large, or that the real one lacks, and can choose the wrong order."], "structure": {"cell": {"a": 5.014, "c": 7.103}, "sites": [["Cr", "2a", 0, 0, 0], ["Fe", "4c", 0, 0.5, 0], ["Ni", "2b", 0, 0, 0.5], ["Ni", "8f", 0.25, 0.25, 0.25]], "relaxed_in": "r²SCAN", "before_relaxation": {"source": "a calculated one from the Alexandria database", "space_group": "I4/mmm", "cell": {"a": 5.019, "c": 7.17}, "sites": [["Cr", "2a", 0, 0, 0], ["Fe", "4c", 0, 0.5, 0], ["Ni", "2b", 0, 0, 0.5], ["Ni", "8f", 0.25, 0.25, 0.25]]}}, "values": {"formation_energy_eV_per_atom": -0.036, "energy_above_hull_meV_per_atom": 74, "cohesive_energy_eV_per_atom": 4.55, "band_gap_eV": 0.0, "states_at_fermi_level_per_eV_per_atom": 0.67, "unenhanced_sommerfeld_coefficient_mJ_per_K2_per_mol_of_atoms": 1.59, "density_g_per_cm3": 8.5, "volume_Å3_per_atom": 11.16, "magnetic_order": "ferrimagnetic", "kind_of_order_is_decided_in_this_method": true, "net_moment_μB_per_formula_unit": 5.54, "dimensions_of_bonding": 3, "is_polar": false, "nearest_neighbours_Å": {"Cr–Fe": 2.51, "Fe–Ni": 2.51, "Ni–Ni": 2.51}, "neighbours": {"Cr": "4 Fe at 2.51 Å and 8 Ni at 2.51 Å [cuboctahedron]", "Fe": "2 Cr at 2.51 Å and 10 Ni at 2.51 Å [cuboctahedron]", "Ni1": "4 Fe at 2.51 Å and 8 Ni at 2.51 Å [cuboctahedron]", "Ni2": "6 Ni at 2.51 Å, 2 Cr at 2.51 Å and 4 Fe at 2.51 Å [cuboctahedron]"}, "shortest_distances_of_other_pairs_Å": {"Fe–Fe": 3.55}, "lowest_mixture_of_other_formulas": [{"formula": "FeNi3", "space_group": "Pm-3m", "share_of_atoms": 0.75, "formation_energy_eV_per_atom": -0.13, "structure_is_from": "the Materials Project"}, {"formula": "FeNi", "space_group": "P4/mmm", "share_of_atoms": 0.125, "formation_energy_eV_per_atom": -0.105, "structure_is_from": "the Materials Project"}, {"formula": "Cr", "share_of_atoms": 0.125}], "energy_above_that_mixture_meV_per_atom": 74}, "run_times": {"relaxation_and_ground_state": ["The learned potential PET-OMat, first guess at the structure, which DFT may not use (8 atoms): 8 s on 4 vCPUs (AMD EPYC).", "r²SCAN single point, 17 runs: from 13 s (8 atoms, 7×7×7 k-mesh, light settings) to 69 s (16 atoms, 200 k-points, spin-polarised, light settings) on 4 vCPUs (Intel Xeon), summing to 8.6 min.", "r²SCAN single point, 4 runs (16 atoms, spin-polarised, light settings): from 11 s (192 k-points) to 19 s (200 k-points) on 16 vCPUs, summing to 58 s.", "r²SCAN relaxation, 3 runs (8 atoms, 432 k-points, spin-polarised): from 16 s (9 steps) to 21 s (6 steps) on 16 vCPUs, summing to 54 s.", "r²SCAN single point with band energies (8 atoms, 10×10×10 k-mesh, bands at 215 k-points, spin-polarised): 28 s on 16 vCPUs (Intel Xeon).", "Together these used 72 vCPU-minutes."]}}